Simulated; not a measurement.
{"reaction": "WCl5(SMe) → WCl5 + SMe", "what": "Loss of SMe from pentachloro(methanethiolato)tungsten as a radical, in the gas", "ligands": {"SMe": "methanethiolato"}, "about": "Each species is calculated as one uncharged molecule in vacuum, in its lowest form found, whatever its form in a real solid, liquid or vapour. Molecules are chosen to fill series, and some have never been made.", "series": ["Loss of X from WCl5X as a radical, in the gas"], "method": {"program": "The DFT code, in Gaussian basis sets, with all electrons and scalar relativity (X2C).", "structures": "Shapes, conformers and spins were searched with the learned potential OrbMol-v2. The lowest few of each spin were then relaxed in PBE0-D3(BJ), which also gave the harmonic vibrations. That used x2c-TZVPPall on C and H, and the energies' basis on other atoms.", "energies": "Single points on those structures, each with a search for lower electronic states, in x2c-TZVPPall (quadruple zeta from K on) with added diffuse functions, and with no counterpoise correction. Open shells are unrestricted, and so is a singlet where that lowers it. Each species has the spin that is lowest in ωB97M-V, which is the main method. ωB97M(2) is a double hybrid. Its second-order term can fail badly for a partly filled d shell, above all in the first row.", "CCSD(T)": "On restricted Hartree–Fock orbitals, in x2c-TZVPPall, plus MP2's change on going to x2c-QZVPPall with added diffuse functions. Hf to Hg instead have cc-pwCVTZ-PP and cc-pwCVQZ-PP, with core potentials. The valence is correlated, with any shells just under it, and the rest is frozen. It isn't extrapolated to a complete basis.", "thermal_terms": "An ideal gas at 1 bar, of rigid rotors with PBE0-D3(BJ)'s unscaled harmonic vibrations. The entropy of modes under about 100 cm⁻¹ is damped by Grimme's formula. Only one conformer counts, so entropies and free energies of floppy molecules are rough. All the methods share these terms, and the spin–orbit shift.", "charges_and_bond_orders": "Intrinsic charges and spin populations come from the DFT code's own form of intrinsic atomic orbitals, and bond orders are Wiberg–Mayer indices in similar orbitals.", "spin_orbit_coupling": "Its shift is that of self-consistent two-component PBE0, in a triple-zeta basis with spin–orbit core potentials on heavy atoms. A light degenerate radical has its first-order lowering instead, and a free F, Cl or Br atom has its hydride's shift plus that lowering (an atom's from the DFT code's built-in PBE atom)."}, "check_against_measurements": "This reaction counts as unchecked, as the check had too few cases like it. On 30 measured transition metals' bond enthalpies (nearly all to F, Cl or methyl, and none of them to Zr or Hf), ωB97M-V is off by a mean of 18 kJ/mol (4.8%), and passes the marks that were set beforehand.", "check_of_the_search": "Of 139 random reactions that were searched again, with 2.5 times the effort and other random starts, 0 of 263 species and 2 of 32 saddles came out over 4 kJ/mol lower. The largest fall in a barrier was 41 kJ/mol (13%). The reaction enthalpies moved by a mean of 0.1 kJ/mol (0.04%). That leaves out 1 whose repeat hadn't ended.", "doubts": ["WCl5 has a degenerate ground state, whose spin–orbit lowering (about 13 kJ/mol to first order) is treated only roughly, and may be missed in part or wholly. Every method shares that error.", "Some of these results are doubtful; see the notes after them."], "products_less_reactants": {"enthalpy_at_298_K_kJ_per_mol": {"ωB97M-V": 110.2, "PBE0-D3(BJ)": 141.8, "r²SCAN-D4": 159.4, "ωB97M(2)": 146.8, "CCSD(T)": 140.8}, "agreement": "The 5 values agree on its sign. They span 49 kJ/mol, or 45% of ωB97M-V's.", "its_parts_kJ_per_mol": {"ωB97M-V electronic energy": 129.8, "spin–orbit shift": -11.0, "PBE0-D3(BJ) zero-point energy": -10.4, "heating to 298 K": 1.8}, "PBE0-D3(BJ)_entropy_at_298_K_J_per_mol_K": 164, "ωB97M-V_Gibbs_energy_at_1_bar_kJ_per_mol": {"298 K": 61, "500 K": 28, "700 K": -5}, "D3(BJ)_dispersion's_part_of_PBE0's_value_kJ_per_mol": 21.6}, "the_broken_bond_in_PBE0-D3(BJ)": {"ligand": "SMe", "distances_Å": {"W–S": 2.333}, "bond_order": 1.14, "relaxed_force_constant_N_per_m": 197, "ligand's_intrinsic_charge_e": 0.02, "ligand's_Bader_charge_e": -0.17, "electronic_energy_to_part_the_unrelaxed_fragments_kJ_per_mol": 249, "their_relaxation_afterwards_kJ_per_mol": {"the rest": -86, "the ligand": -1}}, "ceilings_on_the_rate": {"method": "A rough ceiling, as no path was searched: the equilibrium constant, times the rate at which the two products would rejoin if every collision of hard spheres 5 Å across did so, and at most kT/h. A barrier to rejoining, a change of spin or the need to line up makes the real rate lower, perhaps by powers of ten. It's the forward rate alone, in the high-pressure limit, so a small molecule at a reactor's pressure can be far slower, and a surface far faster. The rates aren't checked against measurements, and an error of 10 kJ/mol changes one 8-fold at 300 °C. The methods share their entropies, whose error can be tenfold too, and isn't in the spread.", "200 °C": {"log10_of_the_rate_per_s": {"ωB97M-V": 6.2, "PBE0-D3(BJ)": 2.7, "r²SCAN-D4": 0.8, "ωB97M(2)": 2.2, "CCSD(T)": 2.8}, "spread_across_methods_in_powers_of_ten": 5.4, "in_ωB97M-V": {"set_by": "the products' parting", "ΔH_kJ_per_mol": 109, "log10_of_the_prefactor_of_exp(−ΔH/RT)_per_s": 18.2}}, "300 °C": {"log10_of_the_rate_per_s": {"ωB97M-V": 8.3, "PBE0-D3(BJ)": 5.4, "r²SCAN-D4": 3.8, "ωB97M(2)": 5.0, "CCSD(T)": 5.5}, "spread_across_methods_in_powers_of_ten": 4.5, "in_ωB97M-V": {"set_by": "the products' parting", "ΔH_kJ_per_mol": 108, "log10_of_the_prefactor_of_exp(−ΔH/RT)_per_s": 18.1}}, "400 °C": {"log10_of_the_rate_per_s": {"ωB97M-V": 9.8, "PBE0-D3(BJ)": 7.3, "r²SCAN-D4": 5.9, "ωB97M(2)": 6.9, "CCSD(T)": 7.4}, "spread_across_methods_in_powers_of_ten": 3.8, "in_ωB97M-V": {"set_by": "the products' parting", "ΔH_kJ_per_mol": 107, "log10_of_the_prefactor_of_exp(−ΔH/RT)_per_s": 18.0}}}, "species": [{"species": "WCl5(SMe)", "name": "pentachloro(methanethiolato)tungsten", "formula": "CH3Cl5SW", "spin": "singlet", "starts_relaxed": {"by the learned potential": 24, "by DFT, until clearly higher": 3}, "in_PBE0-D3(BJ)": {"bonds_to_the_centre": [{"ligand": "Cl", "count": 1, "distances_Å": {"W–Cl": 2.284}, "bond_order": 0.94, "relaxed_force_constant_N_per_m": 187, "ligand's_intrinsic_charge_e": -0.24}, {"ligand": "Cl", "count": 1, "distances_Å": {"W–Cl": 2.294}, "bond_order": 0.89, "relaxed_force_constant_N_per_m": 209, "ligand's_intrinsic_charge_e": -0.26}, {"ligand": "Cl", "count": 1, "distances_Å": {"W–Cl": 2.272}, "bond_order": 0.96, "relaxed_force_constant_N_per_m": 230, "ligand's_intrinsic_charge_e": -0.21}, {"ligand": "Cl", "count": 2, "distances_Å": {"W–Cl": 2.305}, "bond_order": 0.86, "relaxed_force_constant_N_per_m": 206, "ligand's_intrinsic_charge_e": -0.28}, {"ligand": "SMe", "count": 1, "distances_Å": {"W–S": 2.333}, "bond_order": 1.14, "relaxed_force_constant_N_per_m": 197, "ligand's_intrinsic_charge_e": 0.02}], "angles_degrees": {"Cl–W–Cl": [84, 88, 89, 90, 95, 169, 172], "Cl–W–S": [82, 88, 89, 99, 172]}, "centre's_charge_e": {"intrinsic": 1.26, "Bader": 2.48}, "dipole_moment_D": 3.15, "highest_filled_level_eV": -7.87, "orbital_gap_eV": 3.05, "zero_point_energy_kJ_per_mol": 120.7, "entropy_at_298_K_J_per_mol_K": 487, "strongest_harmonic_infrared_bands_[cm⁻¹,km/mol]": [[158, 16], [171, 12], [364, 296], [374, 144], [1330, 12]], "atoms_Å": "W 0.000 0.000 0.000; Cl 0.766 1.375 -1.656; Cl 0.639 1.605 1.510; Cl -1.097 -1.085 1.667; Cl 2.023 -1.042 0.371; Cl -0.318 -1.676 -1.565; C -2.295 1.383 -2.127; S -2.154 0.777 -0.444; H -1.718 2.299 -2.247; H -1.919 0.621 -2.810; H -3.351 1.569 -2.314"}}, {"species": "WCl5", "name": "tungsten pentachloride", "formula": "Cl5W", "spin": "doublet", "⟨S²⟩_in_ωB97M-V": 0.755, "starts_relaxed": {"by the learned potential": 16, "by DFT, until clearly higher": 6}, "in_PBE0-D3(BJ)": {"bonds_to_the_centre": [{"ligand": "Cl", "count": 2, "distances_Å": {"W–Cl": 2.3}, "bond_order": 0.88, "relaxed_force_constant_N_per_m": 226, "ligand's_intrinsic_charge_e": -0.32}, {"ligand": "Cl", "count": 2, "distances_Å": {"W–Cl": 2.233}, "bond_order": 1.04, "relaxed_force_constant_N_per_m": 250, "ligand's_intrinsic_charge_e": -0.21}, {"ligand": "Cl", "count": 1, "distances_Å": {"W–Cl": 2.219}, "bond_order": 1.07, "relaxed_force_constant_N_per_m": 264, "ligand's_intrinsic_charge_e": -0.18}], "angles_degrees": {"Cl–W–Cl": [89, 91, 116, 122, 177]}, "centre's_charge_e": {"intrinsic": 1.24, "Bader": 2.3}, "centre's_intrinsic_spin_population": 0.86, "dipole_moment_D": 0.67, "highest_filled_level_eV": -6.97, "orbital_gap_eV": 2.32, "zero_point_energy_kJ_per_mol": 17.0, "entropy_at_298_K_J_per_mol_K": 407, "strongest_harmonic_infrared_bands_[cm⁻¹,km/mol]": [[120, 22], [369, 156], [397, 149], [417, 9], [426, 81]], "atoms_Å": "W 0.000 0.000 0.000; Cl 0.737 0.326 -2.154; Cl -2.106 0.159 -0.725; Cl -0.787 -0.233 2.148; Cl 1.057 -1.947 0.122; Cl 0.979 1.917 0.596"}}, {"species": "SMe", "name": "methanethiyl radical", "formula": "CH3S", "smiles": "C[S]", "spin": "doublet", "⟨S²⟩_in_ωB97M-V": 0.753}], "notes_on_the_results": {"doubts": ["ωB97M-V's reaction energy is 31 kJ/mol below CCSD(T)'s 160 (both electronic), so the main value is unsure."]}, "run_times": ["search over shapes, conformers and spins, with the learned potential OrbMol-v2, 3 runs (5 to 11 atoms): 11 to 92 s each on 4 vCPUs (AMD EPYC, Intel Xeon).", "PBE0-D3(BJ) relaxations and vibrations, in the DFT code (11 atoms): 1,229 s on 8 vCPUs (AMD EPYC).", "single points in four functionals, with PBE0's charges and bond orders, in the DFT code (11 atoms): 344 s on 8 vCPUs (AMD EPYC).", "PBE0-D3(BJ) relaxations and vibrations, in the DFT code, 2 runs (5 to 6 atoms): 32 to 1,772 s each on 4 vCPUs (AMD EPYC).", "single points in four functionals, with PBE0's charges and bond orders, in the DFT code, 2 runs (5 to 6 atoms): 24 to 186 s each on 4 vCPUs (AMD EPYC).", "PBE0 single points without and with spin–orbit coupling, in the DFT code (11 atoms): 54 s on 8 vCPUs (AMD EPYC).", "CCSD(T) in a triple-zeta basis, and MP2 in a quadruple-zeta one, in the DFT code, 2 runs (6 to 11 atoms): 536 to 639 s each on 16 vCPUs (AMD EPYC).", "PBE0 single points without and with spin–orbit coupling, in the DFT code, 2 runs (5 to 6 atoms): 11 to 89 s each on 4 vCPUs (AMD EPYC).", "CCSD(T) in a triple-zeta basis, and MP2 in a quadruple-zeta one, in the DFT code (5 atoms): 15 s on 4 vCPUs (AMD EPYC).", "PBE0-D3(BJ) single points of the two unrelaxed fragments, in the DFT code (6 atoms): 51 s on 4 vCPUs (AMD EPYC)."]}